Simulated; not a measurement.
{"formula": "NbRhPt4", "space_group": "C2/m", "property": "electric field gradients and quadrupole couplings", "method": {"name": "r²SCAN", "program": "dft", "known_error": "These runs use's own PAW data, which differ from the ground state's."}, "notes": ["The gradients are for atoms at rest. Vzz is the tensor's principal value of largest size. A coupling is the size of eQVzz/h, for the isotope's tabulated quadrupole moment Q (Stone, IAEA, INDC(NDS)-0833, 2021). A site's number counts its element's sites in the structure's order.", "Spin–orbit coupling is left out, which can move the gradients at and beside Pt. In our tests it moved some heavy elements' by next to nothing, and Bi's in Bi₂Se₃ by over half."], "caution": "Some of these results are doubtful; see the notes after them.", "values": {"sites": {"Nb": {"Vzz_1e21_V_per_m2": 3.95, "asymmetry": 0.42, "isotope": "93Nb", "quadrupole_coupling_size_MHz": 30.6, "highest_NQR_line_MHz": 5.02}, "Rh": {"Vzz_1e21_V_per_m2": 3.09, "asymmetry": 0.13}, "Pt1": {"Vzz_1e21_V_per_m2": -3.67, "asymmetry": 0.6, "Vzz_axis": "at 90° to its shortest bond (to Pt)"}, "Pt2": {"Vzz_1e21_V_per_m2": 2.11, "asymmetry": 0.32, "Vzz_axis": "along c"}}}, "structure": {"cell": {"a": 4.833, "b": 8.389, "c": 4.807, "beta": 109.92}, "sites": [["Nb", "2a", 0, 0, 0], ["Rh", "2d", 0, 0.5, 0.5], ["Pt", "4g", 0, 0.3359, 0], ["Pt", "4h", 0, 0.1648, 0.5]], "relaxed_in": "r²SCAN", "starting_structure": "a calculated one from the Alexandria database"}, "ground_state": {"method": "r²SCAN", "program": "dft", "energy_above_hull_meV_per_atom": 45, "magnetic_order": "none"}, "notes_on_the_results": {"notes": ["At Pt1, a coarser mesh of k-points changes the gradient by 5%.", "At Pt2, a coarser mesh of k-points changes the gradient by 11%.", "By Löwdin's projections in the DFT code, Pt1's d orbitals hold 8.94 electrons, and dxy + dx²−y² − (dxz + dyz)/2 − dz² is 0.00, with z along the axis of Vzz; Pt2's d orbitals hold 8.91 electrons, and dxy + dx²−y² − (dxz + dyz)/2 − dz² is +0.01, with z along the axis of Vzz. These counts move charge from anions to cations, so they compare only between sites with like neighbours, and to about 0.03 electron. A positive imbalance makes Vzz more positive, but uneven p orbitals, which aren't counted, often outweigh it.", "The gradient at Pt1 and Pt2 is what is left of large parts that cancel.", "At Nb and Rh, a coarser mesh of k-points may change the gradient by up to a quarter, or by 0.04 × 10²¹ V/m² where it is small.", "We haven't compared a gradient at Pt1 and Pt2 with measurement, so the known error doesn't cover it.", "The remaining notes are on the crystal's structure and ground state.", "The crystal lies 45 meV per atom above another structure of this formula, one built by analogy with a form of Ta₄NbRh, in space group Cmmm."]}, "run_times": {"this_property": ["r²SCAN single point with electric field gradients (6 atoms, 4,500 k-points): 3.0 min on 16 vCPUs (Intel Xeon).", "r²SCAN single point with electric field gradients on a coarser k-mesh as a check (6 atoms, 13×13×13 k-mesh): 1.8 min on 4 vCPUs (Intel Xeon).", "r²SCAN single point (6 atoms, 10×10×10 k-mesh): 72 s on 4 vCPUs (Intel Xeon).", "Together these used 60 vCPU-minutes."]}}